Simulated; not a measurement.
{"material": "amorphous Ta₀.₉Hf₀.₁O₂.₄₅ on Ge", "family": "amorphous insulators on silicon, germanium and other cubic channels", "design": {"channel": "Ge", "host": "Ta", "guest": "Hf", "share": 0.1, "nitrogen": 0}, "what": "one cell of amorphous Ta₀.₉Hf₀.₁O₂.₄₅", "formula": "Hf3Ta26O71", "method": "Quenched from the melt with the learned potential PET-MAD, which also gave the vibrations, and relaxed with its cell in r²SCAN (our DFT code). The gap with vibrations is from one snapshot, so its difference from the gap at rest is noisy. A gap is at Γ. It passes over one filled level for every 20 anions, and up to as many empty ones that are spread over fewer than ten atoms. The optical permittivity is from r²SCAN in VASP.", "check_against_measurements": {"summary": "This method failed its check, against internal photoemission from one group on 12 channels and photoemission from seven groups on silicon. Between channels, a change in the insulator's conduction edge over the channel's valence edge was 0.68 eV off (root mean square), where 0.5 was allowed and predicting no change gives 0.70. A change of insulator was 0.69 eV off for electrons, against 0.64, and 0.87 for holes, against 0.92. Without silica, both were about twice as far off as predicting no change. Against internal photoemission, the conduction edges of insulators other than silica lay 0.5 eV too low on silicon, on average, and 0.5 eV too high on germanium. Barriers for holes were 0.7 eV too high on average, and Al₂O₃'s and HfO₂'s on silicon 0.9 to 2.3 eV too high. Nine of the alloy channels weren't compared, SiGe among them. The channel's gap, which the barrier for electrons subtracts, is unchecked, as are the density, the permittivity and the bonds.", "properties": {}}, "caveats": ["By our own rule, a cell is partly crystallised if its cations' strongest Bragg peak is over half a perfect crystal's. Glassy ones have 0.15 to 0.4 of it, and some lie between.", "The hybrid's gaps of these glasses can miss those of real films by about 2 eV either way. Silica's is 9.9 eV against a measured 8.9 (Afanas'ev and Stesmans, 2000)."], "quench_ps": 14.4, "partly_crystallised": false, "density_g_cm3": 6.949, "optical_permittivity_zz": 3.929, "gap_ev": {"r2scan": 4.082, "hse06": 5.141, "dielectric_dependent_pbe0": 5.948, "dielectric_dependent_pbe0_with_vibrations": 5.707}, "cations": {"Hf": {"anions_around": 6.333, "median_bond_angstrom": 2.099}, "Ta": {"anions_around": 5.5, "median_bond_angstrom": 1.957}}, "largest_force_left_ev_angstrom": 0.039, "structure_from_learned_potential": {"lattice_angstrom": [[11.492, 0.0, 0.0], [0.0, 11.492, 0.0], [0.0, 0.0, 11.492]], "sites_fractional": [["Hf", 0.8276, 0.1815, 0.0626], ["O", 0.3026, 0.516, 0.1871], ["O", 0.8853, 0.7369, 0.0695], ["O", 0.0503, 0.8848, 0.1122], ["Ta", 0.5977, 0.0394, 0.1055], ["Ta", 0.6642, 0.5811, 0.5123], ["Ta", 0.2456, 0.1481, 0.2563], ["Ta", 0.0436, 0.7732, 0.4072], ["O", 0.9305, 0.783, 0.5341], ["O", 0.7346, 0.6283, 0.3592], ["O", 0.0436, 0.2924, 0.5281], ["Ta", 0.4855, 0.8809, 0.6907], ["O", 0.96, 0.0697, 0.9926], ["O", 0.0005, 0.7072, 0.2602], ["O", 0.1998, 0.7839, 0.4349], ["Ta", 0.2091, 0.2927, 0.9488], ["Ta", 0.8378, 0.9999, 0.3415], ["O", 0.9828, 0.9301, 0.3763], ["Ta", 0.0685, 0.7135, 0.1014], ["O", 0.8454, 0.1551, 0.4028], ["O", 0.6891, 0.7341, 0.5628], ["O", 0.8276, 0.5503, 0.5726], ["O", 0.6293, 0.4103, 0.4951], ["O", 0.4701, 0.0297, 0.7623], ["O", 0.1138, 0.7213, 0.685], ["Ta", 0.2411, 0.4506, 0.3174], ["O", 0.1765, 0.3223, 0.786], ["O", 0.5994, 0.1725, 0.4356], ["Ta", 0.5234, 0.0366, 0.3853], ["Ta", 0.8955, 0.9211, 0.0804], ["Hf", 0.9755, 0.2893, 0.3539], ["O", 0.0612, 0.3371, 0.9935], ["O", 0.0104, 0.166, 0.7513], ["O", 0.3197, 0.919, 0.0146], ["Ta", 0.5243, 0.4846, 0.7918], ["Ta", 0.7835, 0.678, 0.213], ["O", 0.8422, 0.5305, 0.1612], ["Ta", 0.1779, 0.787, 0.8122], ["O", 0.6498, 0.901, 0.6985], ["O", 0.4329, 0.7256, 0.0807], ["Ta", 0.9609, 0.0295, 0.8254], ["O", 0.2635, 0.6694, 0.8925], ["O", 0.242, 0.9777, 0.2296], ["O", 0.8797, 0.8815, 0.913], ["O", 0.5093, 0.6223, 0.4525], ["O", 0.2999, 0.3023, 0.3223], ["Ta", 0.8722, 0.703, 0.8924], ["O", 0.3956, 0.4391, 0.7293], ["O", 0.3064, 0.4154, 0.975], ["O", 0.7481, 0.0085, 0.0464], ["O", 0.66, 0.1917, 0.1159], ["O", 0.9133, 0.3021, 0.1717], ["Ta", 0.9342, 0.4389, 0.0572], ["O", 0.8962, 0.3657, 0.7507], ["O", 0.7589, 0.9446, 0.4794], ["Ta", 0.9703, 0.6173, 0.6114], ["Ta", 0.3417, 0.8628, 0.1716], ["O", 0.054, 0.7311, 0.928], ["O", 0.7115, 0.69, 0.9058], ["O", 0.8904, 0.0631, 0.194], ["O", 0.5036, 0.9502, 0.5182], ["O", 0.0929, 0.9362, 0.8242], ["O", 0.2829, 0.554, 0.4388], ["O", 0.3128, 0.8891, 0.7832], ["O", 0.0839, 0.4211, 0.3066], ["O", 0.101, 0.1649, 0.3171], ["Ta", 0.3689, 0.0239, 0.8962], ["O", 0.6536, 0.6894, 0.1255], ["Ta", 0.72, 0.2779, 0.4839], ["Hf", 0.3326, 0.5869, 0.025], ["O", 0.7948, 0.1405, 0.8672], ["Ta", 0.3641, 0.7, 0.4533], ["O", 0.3799, 0.103, 0.358], ["Ta", 0.0453, 0.3242, 0.6865], ["O", 0.4778, 0.0944, 0.9997], ["O", 0.5779, 0.893, 0.0091], ["O", 0.2615, 0.14, 0.8856], ["Ta", 0.5652, 0.7391, 0.9727], ["O", 0.9021, 0.5448, 0.925], ["O", 0.0641, 0.5487, 0.0867], ["O", 0.8201, 0.3377, 0.9691], ["O", 0.0406, 0.6134, 0.4654], ["O", 0.6181, 0.3504, 0.8263], ["O", 0.8153, 0.854, 0.2293], ["O", 0.2269, 0.7286, 0.1347], ["O", 0.8769, 0.9699, 0.6979], ["O", 0.3905, 0.7826, 0.3152], ["O", 0.8759, 0.7208, 0.7291], ["Ta", 0.767, 0.2845, 0.8036], ["O", 0.6051, 0.5595, 0.6753], ["O", 0.0538, 0.4927, 0.6741], ["Ta", 0.7865, 0.8579, 0.6143], ["O", 0.6617, 0.018, 0.2787], ["O", 0.4921, 0.5692, 0.9381], ["O", 0.5058, 0.7752, 0.8194], ["O", 0.3918, 0.7697, 0.5975], ["O", 0.2402, 0.2073, 0.1053], ["O", 0.8346, 0.3697, 0.4126], ["O", 0.7427, 0.24, 0.6403], ["O", 0.4738, 0.9661, 0.208]]}, "structure_after_r2scan": {"lattice_angstrom": [[11.775, -0.023, -0.321], [-0.023, 11.428, -0.05], [-0.321, -0.05, 11.331]], "sites_fractional": [["Hf", 0.8258, 0.1811, 0.064], ["O", 0.2921, 0.5236, 0.1884], ["O", 0.8812, 0.7343, 0.072], ["O", 0.0399, 0.8885, 0.1178], ["Ta", 0.6007, 0.041, 0.0987], ["Ta", 0.6529, 0.5884, 0.5103], ["Ta", 0.2472, 0.1479, 0.2635], ["Ta", 0.0447, 0.7735, 0.4157], ["O", 0.9213, 0.7772, 0.5309], ["O", 0.7324, 0.6429, 0.3655], ["O", 0.0467, 0.2839, 0.5346], ["Ta", 0.5267, 0.8786, 0.6764], ["O", 0.9524, 0.0705, 0.9991], ["O", 0.0038, 0.7123, 0.2649], ["O", 0.201, 0.7823, 0.4377], ["Ta", 0.213, 0.2896, 0.955], ["Ta", 0.8356, 0.9975, 0.3456], ["O", 0.9797, 0.9294, 0.3866], ["Ta", 0.0679, 0.7197, 0.1047], ["O", 0.8435, 0.1542, 0.4063], ["O", 0.6606, 0.7458, 0.5863], ["O", 0.8142, 0.5581, 0.5744], ["O", 0.637, 0.4224, 0.4653], ["O", 0.4551, 0.0125, 0.7313], ["O", 0.0964, 0.7252, 0.683], ["Ta", 0.2409, 0.4531, 0.3197], ["O", 0.1778, 0.3252, 0.7899], ["O", 0.6032, 0.1829, 0.4151], ["Ta", 0.5279, 0.0414, 0.3749], ["Ta", 0.8863, 0.9194, 0.082], ["Hf", 0.9821, 0.2854, 0.3593], ["O", 0.0704, 0.3432, 0.9997], ["O", 0.0131, 0.1661, 0.7642], ["O", 0.3308, 0.9226, 0.0064], ["Ta", 0.5226, 0.4762, 0.7893], ["Ta", 0.7864, 0.6715, 0.217], ["O", 0.8532, 0.5271, 0.1716], ["Ta", 0.1613, 0.7865, 0.8183], ["O", 0.6775, 0.9242, 0.7111], ["O", 0.4328, 0.7234, 0.0809], ["Ta", 0.955, 0.0308, 0.8307], ["O", 0.2484, 0.6646, 0.8955], ["O", 0.2429, 0.9793, 0.2218], ["O", 0.8692, 0.879, 0.9121], ["O", 0.5066, 0.6286, 0.4368], ["O", 0.3027, 0.3062, 0.3261], ["Ta", 0.8604, 0.6984, 0.896], ["O", 0.4011, 0.4086, 0.7312], ["O", 0.3123, 0.4099, 0.9821], ["O", 0.7458, 0.0132, 0.0366], ["O", 0.6635, 0.1946, 0.1133], ["O", 0.9201, 0.2995, 0.1747], ["Ta", 0.9426, 0.4369, 0.0643], ["O", 0.8983, 0.3624, 0.7518], ["O", 0.7601, 0.9324, 0.476], ["Ta", 0.9615, 0.6151, 0.6122], ["Ta", 0.3433, 0.8705, 0.1645], ["O", 0.0427, 0.7282, 0.9328], ["O", 0.7031, 0.683, 0.8989], ["O", 0.8851, 0.0609, 0.1987], ["O", 0.5288, 0.9522, 0.5081], ["O", 0.081, 0.935, 0.8439], ["O", 0.287, 0.5584, 0.4426], ["O", 0.2822, 0.8867, 0.7847], ["O", 0.0872, 0.4176, 0.3147], ["O", 0.1068, 0.1621, 0.3211], ["Ta", 0.3657, 0.0146, 0.8716], ["O", 0.6581, 0.6625, 0.1218], ["Ta", 0.7246, 0.2865, 0.4703], ["Hf", 0.3314, 0.5863, 0.0244], ["O", 0.7952, 0.1388, 0.8546], ["Ta", 0.365, 0.7084, 0.4488], ["O", 0.38, 0.1009, 0.3665], ["Ta", 0.0444, 0.3222, 0.6933], ["O", 0.4947, 0.0723, 0.9693], ["O", 0.5962, 0.8734, 0.0446], ["O", 0.2726, 0.1414, 0.8817], ["Ta", 0.5654, 0.7314, 0.9782], ["O", 0.8974, 0.5422, 0.9306], ["O", 0.0631, 0.553, 0.097], ["O", 0.8286, 0.335, 0.9692], ["O", 0.0331, 0.6117, 0.4691], ["O", 0.6277, 0.3552, 0.8319], ["O", 0.8124, 0.8503, 0.2284], ["O", 0.2251, 0.7412, 0.1303], ["O", 0.8883, 0.9686, 0.6881], ["O", 0.392, 0.801, 0.3172], ["O", 0.8724, 0.7197, 0.7304], ["Ta", 0.7698, 0.2872, 0.8001], ["O", 0.5886, 0.5471, 0.6626], ["O", 0.0458, 0.4913, 0.6775], ["Ta", 0.7929, 0.8514, 0.616], ["O", 0.6638, 0.0141, 0.2753], ["O", 0.4822, 0.5708, 0.9284], ["O", 0.5132, 0.7972, 0.8258], ["O", 0.4101, 0.7735, 0.5935], ["O", 0.242, 0.2036, 0.1083], ["O", 0.8471, 0.371, 0.413], ["O", 0.7351, 0.2552, 0.6306], ["O", 0.4705, 0.9871, 0.2001]]}, "run_times": ["r²SCAN and HSE06 on the channel's crystal in our DFT code (8 atoms): 44 s on 16 vCPUs (Intel Xeon).", "melt, quench and vibrations of the glass with PET-MAD, 6 runs (100 atoms): 1,590 to 1,985 s each on 4 vCPUs (AMD EPYC).", "r²SCAN relaxation of the glass in our DFT code, 6 runs (100 atoms): 165 to 435 s each on 16 vCPUs (AMD EPYC, Intel Xeon).", "levels of the glass in our DFT code, once with HSE06 and twice with dielectric-dependent PBE0, 6 runs (100 atoms): 236 to 501 s each on 16 vCPUs (AMD EPYC).", "melt and quench of the insulator on the channel with PET-MAD, 10 runs (218 atoms): 527 to 1,132 s each on 16 vCPUs (AMD EPYC, Intel Xeon).", "r²SCAN relaxation of the stack in our DFT code, 10 runs (218 atoms): 259 to 676 s each on 16 vCPUs (AMD EPYC, Intel Xeon)."]}